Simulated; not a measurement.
{"formula": "K3Nb2AsSe11", "space_group": "Cc", "property": "relaxed structure and ground state", "method": {"name": "HSEsol", "program": "dft", "in_general": "The crystal is relaxed with density functional theory in a plane-wave PAW code, using HSEsol, a hybrid of PBEsol with a quarter of exact exchange at short range, with spin. DFT starts from a learned potential's guess (PET-MAD or PET-OMat) where that lies near the starting structure, and from the starting structure too where the guess goes far. A few collinear magnetic orders are tried wherever a moment survives, and the relaxation keeps the starting symmetry unless such an order lowers it. All this is at 0 K, for perfectly ordered crystals, without zero-point energy, spin–orbit coupling, a Hubbard U or long-range dispersion forces. Here r²SCAN relaxes each crystal first and searches its magnetic orders. HSEsol then relaxes it again on a coarser k-mesh, and its energy is corrected to the usual mesh by the change that r²SCAN shows between the two. In HSE06, where we tested it, that leaves an error of about 2 meV per atom in an insulator, and up to 20 in a metal. Where both functionals give a crystal no moments and a gap of over 0.15 eV, and r²SCAN shows that the coarser mesh displaces its structure, that is corrected in the same way.", "caveats": ["HSEsol keeps HSE06's screening length, which HSE06's authors chose partly by its agreement with 13 solids' measured band gaps, and this crystal may have been among them."]}, "structure": {"cell": {"a": 14.853, "b": 13.003, "c": 9.849, "beta": 99.79}, "sites": [["K", "4a", 0, 0.0691, 0], ["K", "4a", 0.1154, 0.4187, 0.7544], ["K", "4a", 0.2475, 0.0718, 0.6597], ["Nb", "4a", 0.2014, 0.2265, 0.2721], ["Nb", "4a", 0.3865, 0.2954, 0.0868], ["As", "4a", 0.4647, 0.1569, 0.8148], ["Se", "4a", 0.0389, 0.1677, 0.6717], ["Se", "4a", 0.0905, 0.3086, 0.0737], ["Se", "4a", 0.1189, 0.3459, 0.4271], ["Se", "4a", 0.1303, 0.0765, 0.3304], ["Se", "4a", 0.2074, 0.204, 0.0119], ["Se", "4a", 0.2987, 0.4634, 0.0245], ["Se", "4a", 0.3071, 0.405, 0.2494], ["Se", "4a", 0.3319, 0.2491, 0.4817], ["Se", "4a", 0.3708, 0.1602, 0.2928], ["Se", "4a", 0.3975, 0.3206, 0.8273], ["Se", "4a", 0.397, 0.0997, 0.0086]], "relaxed_in": "HSEsol", "starting_structure": "a measured one from the Crystallography Open Database", "before_relaxation": {"space_group": "Cc", "cell": {"a": 14.944, "b": 12.916, "c": 9.945, "beta": 100.48}, "sites": [["K", "4a", 0, 0.0692, 0], ["K", "4a", 0.1208, 0.4221, 0.7505], ["K", "4a", 0.2489, 0.078, 0.6702], ["Nb", "4a", 0.2021, 0.2239, 0.2709], ["Nb", "4a", 0.3884, 0.2899, 0.0876], ["As", "4a", 0.4673, 0.15, 0.8173], ["Se", "4a", 0.0402, 0.171, 0.6713], ["Se", "4a", 0.091, 0.3084, 0.0701], ["Se", "4a", 0.1225, 0.3463, 0.427], ["Se", "4a", 0.1291, 0.0753, 0.3299], ["Se", "4a", 0.2063, 0.2005, 0.0109], ["Se", "4a", 0.3021, 0.4624, 0.0239], ["Se", "4a", 0.3104, 0.4042, 0.2477], ["Se", "4a", 0.3349, 0.2446, 0.4818], ["Se", "4a", 0.3718, 0.1534, 0.2936], ["Se", "4a", 0.3966, 0.3143, 0.8261], ["Se", "4a", 0.4023, 0.0913, 0.0114]]}}, "values": {"volume_Å3_per_atom": 27.57, "density_g_per_cm3": 4.42, "formation_energy_eV_per_atom": -0.831, "band_gap_eV": 1.93, "least_direct_gap_eV": 2.0, "magnetic_order": "none"}, "measured": ["Measured at an unlisted temperature: a = 14.944 Å, b = 12.916 Å, c = 9.945 Å and β = 100.48° (Do and Kanatzidis, Journal of Alloys and Compounds 381, 41, 2004; COD 1536467). The relaxed volume is 0.7% smaller. In the measured cell, the relaxed fractional coordinates put every atom within 0.14 Å of its measured place."], "notes_on_the_results": {"notes": ["Relaxed K₃Nb₂AsSe₁₁: space group Cc, 34 atoms in the primitive cell, 27.57 Å³ per atom, 4.42 g/cm³", "Neighbours: K1 has 11 Se at 3.34 to 4.05 Å [1 more Se at 4.35 Å]. K2 and K3 have 10 Se at 3.25 to 4.11 Å and 1 As at 3.51 to 3.93 Å [more Se from 4.12 Å]. Nb1 has 7 Se at 2.34 to 2.83 Å [distorted NbSe₇ pentagonal bipyramid]. Nb2 has 7 Se at 2.33 to 2.89 Å [distorted NbSe₇ pentagonal bipyramid]. As has 3 Se (1 at 2.36, 1 at 2.37 and 1 at 2.42 Å) and 2 K at 3.51 and 3.93 Å. Se1 and Se4 have 1 Nb at 2.33 to 2.34 Å and 4 K at 3.25 to 3.61 Å. Se2 has 1 Se at 2.36 Å, 1 Nb at 2.56 Å (Se–Se–Nb 63°) and 3 K (1 at 3.42, 1 at 3.53 and 1 at 3.96 Å). Se3 has 1 As at 2.37 Å, 1 Nb at 2.62 Å (As–Se–Nb 103°) and 2 K at 3.37 and 3.50 Å. Se5 has 1 Se at 2.36 Å, 2 Nb at 2.60 and 2.89 Å and 4 K at 3.53 to 4.01 Å. Se6 and Se8 have 1 Se at 2.32 to 2.34 Å, 1 Nb at 2.56 to 2.60 Å (Se–Se–Nb 63 to 64°) and 2 K at 3.27 to 3.52 Å. Se7 and Se9 have 1 Se at 2.32 to 2.34 Å, 2 Nb at 2.57 to 2.83 Å and 2 K at 3.47 to 3.85 Å. Se10 and Se11 have 1 As at 2.36 to 2.42 Å, 1 Nb at 2.61 to 2.67 Å (As–Se–Nb 89 to 92°) and 3 K at 3.64 to 4.11 Å. The shortest Nb–Nb distance is 3.66 Å.", "Formation energy: −0.831 eV per atom, from bcc K (space group Im-3m), bcc Nb (space group Im-3m), black As (space group Cmce; HSEsol puts this form 19 meV per atom lower than grey As) and trigonal Se (space group P3_121).", "Magnetism: no moments.", "r²SCAN had relaxed the crystal to 28.91 Å³ per atom.", "Band gap (HSEsol): 1.93 eV, indirect, from a point near k = (0, 0.67, 0) to a point near k = (0.87, 0.07, −0.53). The least direct gap is 2.00 eV, at a point near k = (0.69, 0.03, 0.4). On this structure r²SCAN's gap is 1.47 eV, and its least direct gap is 1.54 eV. Here k is in the reciprocal axes of the conventional cell."]}, "run_times": {"this_calculation": ["The learned potential PET-MAD, first guess at the structure, which DFT may not use (34 atoms): 11 s on 4 vCPUs (AMD EPYC).", "r²SCAN single point, 3 runs (34 atoms): from 29 s (12 k-points, spin-polarised) to 61 s (45 k-points) on 16 vCPUs, summing to 2.2 min.", "r²SCAN single point (34 atoms, 9 k-points): 22 s on 4 vCPUs (AMD EPYC).", "r²SCAN relaxation (34 atoms, 12 k-points, 8 steps): 42 s on 16 vCPUs (AMD EPYC).", "HSEsol relaxation (34 atoms, 9 k-points, 9 steps): 31 min on 32 vCPUs (AMD EPYC).", "r²SCAN single point with band energies, 3 runs (34 atoms, 12 k-points): from 62 s (bands at 59 k-points) to 92 s (bands at 63 k-points) on 16 vCPUs, summing to 3.6 min.", "HSEsol single point with band energies (34 atoms, 9 k-points, bands at 4 k-points): 4.1 min on 32 vCPUs (AMD EPYC).", "Together these used 21 vCPU-hours."]}}